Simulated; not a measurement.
{"formula": "PbCrO4", "space_group": "P2_1/c", "property": "the elastic constants, and the bulk, shear and Young's moduli", "method": {"name": "small strains, starting from the crystal as relaxed in r²SCAN", "program": "VASP 6.6.1", "run_in": "r²SCAN", "as_run": ["VASP strained the relaxed crystal, in r²SCAN."], "in_general": "The cell is strained slightly along each independent direction, its atoms are relaxed, and the elastic constants are read from the stresses, in the ground state's own method and magnetic order. The moduli are Hill's means for a dense polycrystal at 0 K. They say how a perfect crystal gives at first, and nothing of when it yields or breaks. Our DFT code, VASP or ABINIT gives the forces and stresses, and our own scripts fit the constants to them. Outside our DFT code they also relax the atoms, and they correct VASP's stress for its cutoff."}, "notes": ["VASP strained the relaxed crystal, in r²SCAN."], "structure": {"cell": {"a": 6.807, "b": 7.439, "c": 8.744, "beta": 127.17}, "sites": [["Pb", "4e", 0.1799, 0.1416, 0.2819], ["Cr", "4e", 0.3204, 0.6647, 0.2011], ["O", "4e", 0.1429, 0.656, 0.6265], ["O", "4e", 0.1942, 0.5087, 0.2489], ["O", "4e", 0.3467, 0.5996, 0.0331], ["O", "4e", 0.3985, 0.2115, 0.1129]], "relaxed_in": "r²SCAN", "starting_structure": "a measured one from the Crystallography Open Database"}, "values": {"bulk_modulus_in_GPa": 49, "shear_modulus_in_GPa": 22, "Young's_modulus_in_GPa": 57}, "notes_on_the_results": {"notes": ["Elastic constants in GPa (atoms relaxed under strains of about 1%, x along a and y in the plane of a and b): C₁₁ = 110, C₁₂ = 20.8, C₁₃ = 31.5, C₂₂ = 88.9, C₂₃ = 34.7, C₃₃ = 73.6, C₄₄ = 26.7, C₅₅ = 14.5, C₆₆ = 17.7, C₁₅ = 1.9, C₂₅ = −6.9, C₃₅ = −2.1, C₄₆ = −7.6.", "A polycrystal, by Hill's mean: bulk modulus 49.2 GPa, shear modulus 22.0 GPa, Young's modulus 57.4 GPa, Poisson's ratio 0.31."]}, "run_times": {"this_calculation": ["The learned potential PET-OMat, finite-difference Hessian to precondition DFT's relaxation, 9 runs (24 atoms): 9 to 13 s each on 4 vCPUs (AMD EPYC), summing to 99 s.", "VASP, r²SCAN relaxation in a fixed cell for the elastic constants, 5 runs (24 atoms, 60 k-points): from 12 min (3 steps) to 41 min (6 steps) on 16 vCPUs, summing to 2.2 h.", "VASP, r²SCAN relaxation in a fixed cell for the elastic constants, 4 runs (24 atoms, 60 k-points): from 26 min (7 steps) to 37 min (8 steps) on 32 vCPUs (AMD EPYC), summing to 2.1 h.", "Together these used 103 vCPU-hours."]}}